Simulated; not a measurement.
{"formula": "Cs2KAlSb2", "space_group": "Ibam", "property": "Bader charges", "method": {"name": "r²SCAN+rVV10, with Bader's analysis of the density", "program": "our DFT code", "known_error": "In our tests on over 100 crystals, our DFT code's and VASP's mean charges of an element differed by 0.01 e in the median, and by about 0.3 e at most, in perchlorates, where our DFT code's match a calculation with all the electrons."}, "notes": ["A Bader charge is not an oxidation state: in a salt it's usually smaller, and in an alloy it also counts how the atoms share the space.", "Our own script averages the atoms' charges, and gives any maximum of the density on a bond between two like atoms of a non-metal or metalloid to those atoms.", "The values leave out spin–orbit coupling.", "The remaining notes are on the crystal's structure and ground state.", "The gap in r²SCAN+rVV10 is typically 20 to 30% too narrow, by our tests."], "values": {"mean_charges_e": {"Cs": 0.69, "K": 0.71, "Al": 1.55, "Sb": -1.83}, "mean_basin_volumes_Å3": {"Cs": 43.9, "K": 22.4, "Al": 12.0, "Sb": 57.6}}, "structure": {"cell": {"a": 7.977, "b": 16.499, "c": 7.288}, "sites": [["Cs", "8j", 0.2525, 0.3278, 0], ["K", "4a", 0, 0, 0.25], ["Al", "4b", 0.5, 0, 0.25], ["Sb", "8j", 0.1839, 0.589, 0]], "relaxed_in": "r²SCAN+rVV10", "starting_structure": "a calculated one from the Open Quantum Materials Database"}, "ground_state": {"method": "r²SCAN+rVV10", "program": "our DFT code", "energy_above_hull_meV_per_atom": 0, "magnetic_order": "none"}, "run_times": {"this_property": ["Our DFT code, r²SCAN+rVV10 single point with Bader charges (12 atoms, 75 k-points): 36 s on 4 vCPUs (AMD EPYC)."]}}